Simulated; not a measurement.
{"formula": "Rb3Er(PO4)2", "space_group": "P-3m1", "property": "Seebeck coefficient against doping and temperature", "of": {"carriers": "electrons"}, "method": {"name": "Boltzmann equation at a constant relaxation time, on r²SCAN's bands with spin–orbit coupling", "program": "VASP 6.6.1 and BoltzTraP2 26.3.1", "known_error": "In our only tests with gaps over 1 eV in r²SCAN, on three oxides and TiCoSb, whose gaps reach 2.2 eV, it fell short of all 14 measured coefficients, typically by a third."}, "notes": ["The bands are VASP's, with its own PAW files, since our DFT code can't give spin–orbit coupling with the PAW files that we made to hold 4f in the core. So their gap without the coupling can differ from the ground state's.", "BoltzTraP2 interpolated the bands from 54 k-points that symmetry leaves distinct, and misses further points near the edges by about 2 meV.", "Each mass is that of one parabolic band with as many electrons and the same conductivity or Seebeck coefficient.", "The values without an axis are for grains of all orientations side by side.", "While one sign of carrier conducts, the coefficient depends on how the relaxation time changes with energy, and not on its length. The second set of values has scattering in proportion to the density of states, which in doped crystals missed measurements by more, nearly always falling short, and sometimes had the wrong sign.", "The highest power factor is sought among the dopings of 10¹⁷ to 10²¹ per cm³ that give the coefficient the carriers' own sign, and leave the Fermi level within 0.5 eV of the gap.", "Doping only moves the Fermi level in the static crystal's bands, which is crude at 10²¹ per cm³. Phonon drag and polarons are left out, and whether the crystal can be so doped or so heated isn't calculated.", "The remaining notes are on the crystal's structure and ground state.", "Er is calculated as trivalent, with its 4f electrons held in the core, so their moment and levels are left out. Its PAW file is pslibrary's, regenerated with an added f projector that was set by agreement with VASP.", "The gap in r²SCAN is usually too narrow, but the 4f levels that are left out, above all Pr's and Tb's, can really lie inside a wide gap, and make the real one narrower still."], "caution": "Some of these results are doubtful; see the notes after them.", "values": {"net_doping_per_cm3": [1e+18, 1e+19, 1e+20, 1e+21], "seebeck_coefficient_microvolt_per_K": {"300 K": [-393, -203, -63, null], "600 K": [-483, -288, -117, null], "900 K": [-537, -340, -159, null]}, "seebeck_coefficient_with_scattering_by_density_of_states_microvolt_per_K": {"300 K": [-345, -162, -39, null], "600 K": [-434, -241, -80, null], "900 K": [-486, -290, -115, null]}, "seebeck_coefficient_by_axis_microvolt_per_K": {"a": {"300 K": [-394, -204, -63, null], "600 K": [-483, -288, -117, null], "900 K": [-538, -341, -160, null]}, "c": {"300 K": [-393, -203, -62, null], "600 K": [-482, -287, -116, null], "900 K": [-536, -339, -157, null]}}, "conductivity_over_relaxation_time_1e18_per_ohm_m_s": {"300 K": [0.06, 0.6, 5.7, null], "600 K": [0.059, 0.59, 5.6, null], "900 K": [0.057, 0.57, 5.5, null]}, "conductivity_over_relaxation_time_by_axis_1e18_per_ohm_m_s": {"a": {"300 K": [0.061, 0.61, 5.8, null], "600 K": [0.06, 0.6, 5.7, null], "900 K": [0.058, 0.58, 5.6, null]}, "c": {"300 K": [0.058, 0.58, 5.5, null], "600 K": [0.057, 0.56, 5.4, null], "900 K": [0.055, 0.55, 5.3, null]}}, "fermi_level_above_the_conduction_band_bottom_eV": {"300 K": [-0.05, 0.02, 0.16, null], "600 K": [-0.16, -0.03, 0.15, null], "900 K": [-0.29, -0.11, 0.12, null]}, "conductivity_mass_in_electron_masses": {"300 K": [0.47, 0.47, 0.49, null], "600 K": [0.48, 0.48, 0.5, null], "900 K": [0.49, 0.5, 0.51, null]}, "seebeck_mass_in_electron_masses": {"300 K": [0.46, 0.46, 0.46, null], "600 K": [0.46, 0.46, 0.47, null], "900 K": [0.47, 0.47, 0.48, null]}, "highest_power_factor_over_relaxation_time_1e10_W_per_m_K2_s": {"300 K": 2.8, "600 K": 7.7, "900 K": 14}, "doping_at_that_power_factor_per_cm3": {"300 K": 3e+19, "600 K": 8e+19, "900 K": 2e+20}, "seebeck_coefficient_at_that_power_factor_microvolt_per_K": {"300 K": -136, "600 K": -131, "900 K": -131}, "gap_of_these_bands_eV": 5.56}, "structure": {"cell": {"a": 5.669, "c": 8.073}, "sites": [["Rb", "1a", 0, 0, 0], ["Rb", "2d", "1/3", "2/3", 0.2485], ["Er", "1b", 0, 0, 0.5], ["P", "2d", "1/3", "2/3", 0.7241], ["O", "2d", "1/3", "2/3", 0.9116], ["O", "6i", 0.1848, 0.8152, 0.6577]], "relaxed_in": "r²SCAN", "starting_structure": "a calculated one from the Open Quantum Materials Database"}, "ground_state": {"method": "r²SCAN", "program": "our DFT code", "energy_above_hull_meV_per_atom": 0, "magnetic_order_without_4f_moments": "none"}, "notes_on_the_results": {"notes": ["The bands have a gap of 5.56 eV, against a gap of 5.57 eV without spin–orbit coupling. The 4f electrons of Er are held in the core. That leaves out their moments, which would scatter the carriers, and their levels, which may lie in the gap and trap them.", "Within 0.3 eV of their bottom, the conduction bands have minima at Γ (one valley).", "A null Seebeck coefficient at one doping is where the Fermi level would lie over 0.5 eV beyond the gap, which wasn't calculated."]}, "run_times": {"this_property": ["VASP, r²SCAN single point, 2 runs (14 atoms): 1.7 min (36 k-points, light settings) and 3.6 min (108 k-points) on 4 vCPUs (AMD EPYC).", "VASP, r²SCAN single point with band energies (14 atoms, 48 k-points, bands at 60 k-points): 8.0 min on 4 vCPUs (AMD EPYC).", "VASP, r²SCAN+SOC single point with band energies, 3 runs (14 atoms, 48 k-points): from 6.2 min (bands at 3 k-points) to 17 min (bands at 56 k-points) on 16 vCPUs, summing to 37 min.", "BoltzTraP2, band interpolation and Boltzmann transport (14 atoms, 20 bands, 54 irreducible k-points): 9 s on 4 vCPUs (AMD EPYC).", "BoltzTraP2, band interpolation and search for valleys (14 atoms, 20 bands, 54 irreducible k-points): 4 s on 4 vCPUs (AMD EPYC).", "Together these used 11 vCPU-hours."]}}